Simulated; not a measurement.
{"formula": "Bi12GeO20", "space_group": "I23", "property": "relaxed structure and ground state", "method": {"name": "PBE", "program": "dft", "in_general": "The crystal is relaxed with density functional theory in a plane-wave PAW code, using PBE, a GGA functional, with spin. DFT starts from a learned potential's guess (PET-MAD or PET-OMat) where that lies near the starting structure, and from the starting structure too where the guess goes far. A few collinear magnetic orders are tried wherever a moment survives, and the relaxation keeps the starting symmetry unless such an order lowers it. All this is at 0 K, for perfectly ordered crystals, without zero-point energy, spin–orbit coupling, a Hubbard U or long-range dispersion forces.", "caveats": ["Spin–orbit coupling, which is left out, may narrow this gap. In our tests on 266 insulators with bismuth, pooled over methods from PBE and r²SCAN to hybrids and G₀W₀, it took 0.45 eV off the gap in the median, and up to 1.7."]}, "structure": {"cell": {"a": 10.333}, "sites": [["Bi", "24f", 0.017, 0.1774, 0.6818], ["Ge", "2a", 0, 0, 0], ["O", "8c", 0.1005, 0.1005, 0.1005], ["O", "8c", 0.3044, 0.3044, 0.3044], ["O", "24f", 0.0112, 0.3677, 0.2531]], "relaxed_in": "PBE", "starting_structure": "a measured one from the Crystallography Open Database", "before_relaxation": {"space_group": "I23", "cell": {"a": 10.145}, "sites": [["Bi", "24f", 0.0157, 0.1759, 0.6816], ["Ge", "2a", 0, 0, 0], ["O", "8c", 0.0977, 0.0977, 0.0977], ["O", "8c", 0.3019, 0.3019, 0.3019], ["O", "24f", 0.0145, 0.3655, 0.2477]]}}, "values": {"volume_Å3_per_atom": 16.72, "density_g_per_cm3": 8.73, "formation_energy_eV_per_atom": -1.249, "band_gap_eV": 2.49, "least_direct_gap_eV": 2.8, "magnetic_order": "none"}, "measured": ["Measured at an unlisted temperature: a = 10.145 Å (Abrahams et al., Journal of Chemical Physics 47, 4034, 1967; COD 1534137). The relaxed volume is 5.7% larger. In the measured cell, the relaxed fractional coordinates put every atom within 0.07 Å of its measured place."], "notes_on_the_results": {"notes": ["Relaxed Bi₁₂GeO₂₀: space group I23, 33 atoms in the primitive cell, 16.72 Å³ per atom, 8.73 g/cm³", "Neighbours: Bi has 5 O (3 at 2.10 to 2.25 and 2 at 2.62 to 2.68 Å) [1 more O at 3.16 Å]. Ge has 4 O at 1.80 Å [GeO₄ tetrahedron]. O1 has 1 Ge at 1.80 Å and 3 Bi at 2.68 Å. O2 has 3 Bi at 2.25 Å. O3 has 3 Bi (1 at 2.10, 1 at 2.25 and 1 at 2.62 Å, the nearest two 120° apart). The shortest Bi–Bi distance is 3.68 Å and Bi–Ge 3.77 Å.", "Formation energy: −1.249 eV per atom, from rhombohedral Bi (space group R-3m), Ge (space group Fd-3m) and O₂ molecules.", "Magnetism: no moments survive from a start with parallel spins.", "Band gap (PBE): 2.49 eV, indirect, from Γ to H. The least direct gap is 2.80 eV, at a point near k = (0.6, 0, 0). Spin–orbit coupling, which is left out, may narrow this gap. In our tests on 266 insulators with bismuth, pooled over methods from PBE and r²SCAN to hybrids and G₀W₀, it took 0.45 eV off the gap in the median, and up to 1.7. Here k is in the reciprocal axes of the conventional cell."]}, "run_times": {"this_calculation": ["PBE single point (33 atoms, 3×3×3 k-mesh, spin-polarised): 30 s on 4 vCPUs (AMD EPYC).", "PBE relaxation (33 atoms, 3×3×3 k-mesh, 11 steps): 1.8 min on 4 vCPUs (AMD EPYC).", "PBE relaxation (33 atoms, 5×5×5 k-mesh, 2 steps): 16 s on 16 vCPUs (AMD EPYC).", "PBE single point with band energies, 2 runs (33 atoms, 3×3×3 k-mesh): 21 s (bands at 25 k-points) and 24 s (bands at 37 k-points) on 16 vCPUs (AMD EPYC).", "Together these used 25 vCPU-minutes."]}}